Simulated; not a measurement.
{"formula": "La3YP4", "space_group": "Cmmm", "property": "optical response and colour of a metal", "method": {"name": "r²SCAN+rVV10", "program": "dft", "known_error": "In our tests on 21 metals, its reflectance near 633 nm missed the measured one by 4 percentage points in the median, but by 19 to 28 in copper, TiN and AuAl₂, and in an earlier test by 38 in VN."}, "notes": ["The spectrum is that of independent particles, without local fields or spin–orbit coupling. The free electrons' damping isn't calculated, but taken as 0.1 eV. The transitions between bands are smeared by 0.1 eV, and their lifetimes, which would smooth peaks and dips, are left out.", "A reflectance is a flat surface's at normal incidence, and the colour is that of its mirror reflection in daylight. They and ε are means over polarisations. The film is free-standing and has that mean ε, and the sunlight is AM1.5G. The sphere is far smaller than the wavelength, and a value for a range is a mean over photon energy. The dip is the lowest clear local minimum from 390 to 750 nm, and its place is only rough.", "r²SCAN+rVV10 misplaces the f levels of La, so the transitions from or to them are unreliable."], "caution": "Some of these results are doubtful; see the notes after them.", "structure": {"cell": {"a": 8.427, "b": 11.91, "c": 4.214}, "sites": [["La", "2a", 0, 0, 0], ["La", "4f", 0.25, 0.25, 0.5], ["Y", "2b", 0.5, 0, 0], ["P", "4h", 0.2589, 0, 0.5], ["P", "4i", 0, 0.2547, 0]], "relaxed_in": "r²SCAN+rVV10", "starting_structure": "a calculated one from the Alexandria database"}, "values": {"unscreened_plasma_energy_of_free_electrons_eV": null, "polarisation_of_plasmon_and_onset": "none, as they are those of the mean ε", "lowest_plasmon_eV": null, "interband_onset_eV": null, "reflectance_percent": {"450 nm": 32, "550 nm": 32, "633 nm": 34, "650 nm": 34}, "permittivity_at_633_nm": {"ε1": 8.1, "ε2": 8.6}, "dip_in_reflectance": {"wavelength_nm": 490, "reflectance_percent": 30}, "interband_ε2": {"0.5 eV": 8.9, "0.75 eV": 10, "1 eV": 9.5, "1.25 eV": 8.7, "1.5 eV": 8.3, "2 eV": 8.5, "3 eV": 8.2, "5 eV": 8.3}, "colour_CIELAB": {"L*": 63, "a*": 3, "b*": 0, "C*": 3}, "sunlight_absorbed_by_an_opaque_piece_percent": 65, "daylight_through_a_10_nm_film_percent": 47, "width_of_hyperbolic_range_eV": 0.0, "absorption_of_a_small_sphere_in_water_um2_per_um3": {"400 to 700 nm": 11, "700 to 1350 nm": 4.7}, "mean_interband_ε2_from_800_to_2500_nm": 9.3}, "ground_state": {"method": "r²SCAN+rVV10", "program": "dft", "energy_above_hull_meV_per_atom": 21, "magnetic_order": "none"}, "notes_on_the_results": {"notes": ["In this method it is a semimetal, whose few free carriers depend on how the Fermi level is smeared. Their plasma energy comes out about 0.7 eV (0.6 along a, 0.7 along b and 0.6 along c), which is too rough to count as a value, and the plasmon gets none either.", "Up to 8 eV, the mean ε₂ of the transitions between bands has local peaks of 10 at 0.7 eV, 9.9 at 4.2 eV and 8.6 at 6.4 eV. It is already over 1 at 0.3 eV, the lowest energy that is looked at, so no onset is given.", "The absorption of a small sphere of it in water has no strong, clear peak between 0.5 and 5 eV, but rises to 49 μm² per μm³ by 5 eV. The sphere's plasmon needs ε₁ near −3.5 and a small ε₂.", "From 6.41 eV to 6.67 eV, ε₁ is negative for one polarisation and positive for another. But to count as hyperbolic it has to be larger in size than ε₂ in both, and no such range is 0.05 eV wide. Within that stretch it comes nearest at 6.47 eV, where ε is 0.55 + 8.2i along a, −0.67 + 9.4i along b and 0.45 + 7.9i along c.", "The remaining notes are on the crystal's structure and ground state.", "The ground state's bands, in r²SCAN+rVV10, touch or overlap only slightly, and that functional can close a real gap."]}, "run_times": {"this_property": ["r²SCAN+rVV10 single point with independent-particle optics (8 atoms, 250 k-points, 134 bands, k·p interpolation between the k-points): 79 s on 4 vCPUs (AMD EPYC)."]}}